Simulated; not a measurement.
{"formula": "Cu5Au2Si", "space_group": "I4/mmm", "property": "orbital make-up of the electronic states", "method": {"name": "r²SCAN, with Löwdin's projections of the states", "program": "our DFT code", "known_error": "In our tests on 61 crystals, our DFT code and VASP agreed within 0.05 eV on a centre and 1 point on a share nine times in ten, but another choice of orbitals often changes a share by 10 to 60% of itself, and typically moves a centre by 0.1 eV, or by 0.3 for an early metal's d and 0.7 for a metal's p."}, "notes": ["Our DFT code projects the states on free atoms' orbitals, made orthogonal by Löwdin's method, and our own script averages over energy, so counts and shares are approximate.", "A shell's centre is the mean energy of the middle 80% of its filled states, over all its element's atoms, and its marks are the means around their 10% and 90% points. Its count includes its share of the bonds, so a formally empty shell has one too.", "Energies are from the Fermi level, and states are counted down to −12 eV, or −17 for Si 3p. A shell may have gaps between its marks, so its centre is a mean and needn't be a level. Weight in a distant band can pull a mark far out, and the centre too.", "Densities of states are of both spins, and are converged to about 5%, except beside narrow peaks and in dips. Those at the Fermi level are averaged over about 0.1 eV, so beside a steep edge they take in its tail.", "These states are calculated without spin–orbit coupling, which would split Au 5d."], "caution": "Some of these results are doubtful; see the notes after them.", "structure": {"cell": {"a": 4.092, "c": 12.528}, "sites": [["Cu", "2a", 0, 0, 0], ["Cu", "8g", 0, 0.5, 0.1084], ["Au", "4e", 0, 0, 0.2481], ["Si", "2b", 0, 0, 0.5]], "relaxed_in": "r²SCAN", "starting_structure": "a calculated one from the Alexandria database"}, "values": {"filled_shells": {"Cu 3d": {"electrons_per_atom": 9.8, "centre_eV": -3.25, "lower_mark_eV": -5.0, "upper_mark_eV": -2.1}, "Au 5d": {"electrons_per_atom": 9.7, "centre_eV": -4.79, "lower_mark_eV": -6.5, "upper_mark_eV": -2.5}, "Si 3p": {"electrons_per_atom": 3.5, "centre_eV": -4.48, "lower_mark_eV": -7.5, "upper_mark_eV": -0.7}}, "states_at_the_fermi_level_per_eV_per_atom": 0.28, "mean_states_per_eV_per_atom_in_ranges_from_the_fermi_level": {"−1.5 to 0 eV": 0.36, "−0.3 to 0 eV": 0.29, "0 to 0.3 eV": 0.27, "0 to 1.5 eV": 0.22}, "shares_at_the_fermi_level_percent": {"Cu 3d": 24, "Si 3p": 22, "Au 5d": 8, "the rest": 47}, "states_at_the_fermi_level_per_eV_per_atom_of_its_element": {"Cu 3d": 0.1, "Au 5d": 0.09, "Si 3p": 0.48}}, "ground_state": {"method": "r²SCAN", "program": "our DFT code", "energy_above_hull_meV_per_atom": 36, "magnetic_order": "none"}, "notes_on_the_results": {"notes": ["Within 1.5 eV of the Fermi level the density of states, per eV and atom and averaged over about 0.1 eV, is highest (0.47) at −1.45 eV. Within 1.5 eV of the Fermi level it is lowest (0.17) at the upper end of that range.", "The rest of the states lies in shells that aren't named, such as most elements' outer s, or in no orbital, as between the atoms. At the Fermi level it is so large that the named shells are a poor description. Most metals' empty p shells aren't projected on, so their neighbours' counts and shares take in part of that weight."]}, "run_times": {"this_property": ["Our DFT code, r²SCAN single point with density of states (8 atoms, 9×9×9 k-mesh, 17×17×17 k-mesh for the density of states): 17 s on 16 vCPUs (AMD EPYC)."]}}